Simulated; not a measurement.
{"formula": "Sr6Ru3O14", "space_group": "P3", "property": "Bader charges", "method": {"name": "r²SCAN, with Bader's analysis of the density", "program": "our DFT code", "known_error": "In our tests on over 100 crystals, our DFT code's and VASP's mean charges of an element differed by 0.01 e in the median, and by about 0.3 e at most, in perchlorates, where our DFT code's match a calculation with all the electrons."}, "notes": ["Sites are numbered by element in the order of the structure's list, and are given only where an element's atoms differ by 0.05 e or more.", "A Bader charge is not an oxidation state: in a salt it's usually smaller, and in an alloy it also counts how the atoms share the space.", "Our own script averages the atoms' charges, and gives any maximum of the density on a bond between two like atoms of a non-metal or metalloid to those atoms.", "The remaining notes are on the crystal's structure and ground state.", "r²SCAN can choose the wrong magnetic order, or give one to a crystal that really has none."], "caution": "The crystal's structure or ground state is in some doubt; see the notes after the results.", "structure": {"cell": {"a": 8.83, "c": 5.289}, "sites": [["Sr", "3d", 0.0058, 0.4467, 0], ["Sr", "3d", 0.2982, 0.2111, 0.4626], ["Ru", "1a", 0, 0, 0.0145], ["Ru", "1b", "1/3", "2/3", 0.5598], ["Ru", "1c", "2/3", "1/3", 0.6524], ["O", "1a", 0, 0, 0.6785], ["O", "1b", "1/3", "2/3", 0.224], ["O", "3d", 0.0636, 0.2077, 0.1753], ["O", "3d", 0.2004, 0.743, 0.7002], ["O", "3d", 0.4549, 0.2598, 0.8645], ["O", "3d", 0.5258, 0.1204, 0.4465]], "relaxed_in": "r²SCAN", "starting_structure": "a calculated one from the Alexandria database"}, "values": {"mean_charges_e": {"Sr": 1.62, "Ru": 1.97, "O": -1.12}, "charges_of_unlike_sites_e": {"Ru1": 1.86, "Ru2": 2.04, "Ru3": 2.0, "O1": -1.07, "O2": -1.01, "O3": -1.07, "O4": -0.96, "O5": -1.24, "O6": -1.24}, "mean_basin_volumes_Å3": {"Sr": 17.0, "Ru": 11.9, "O": 15.7}}, "ground_state": {"method": "r²SCAN", "program": "our DFT code", "energy_above_hull_meV_per_atom": 99, "magnetic_order": "ferrimagnetic", "kind_of_order_is_decided_in_this_method": false}, "notes_on_the_results": {"notes": ["The remaining notes are on the crystal's structure and ground state.", "The magnetic order is undecided, since the lowest states are too close to rank with confidence.", "A distortion to a lower symmetry strains the crystal by up to 0.4% and shifts atoms by up to 0.08 Å, which is averaged out in the structure that is given.", "Without a U, the gap in r²SCAN of a compound with moments on an open d shell can be several times too narrow.", "The ground state leaves out spin–orbit coupling, which is strong on Ru, and can change or remove the moments, and with them the order and any gap."]}, "run_times": {"this_property": ["Our DFT code, r²SCAN single point with Bader charges (46 atoms, 150 k-points, spin-polarised): 18 min on 16 vCPUs (AMD EPYC)."]}}